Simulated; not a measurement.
{"formula": "K2PuO3", "space_group": "C2/m", "property": "effective masses", "method": {"name": "r²SCAN without spin–orbit coupling or phonons, as the bare bands' conductivity masses, averaged over each edge's carriers at 300 K", "program": "The DFT code and BoltzTraP2 26.3.1"}, "notes": ["A carrier's mass is the harmonic mean over directions.", "The distance to the next band is the least at one k-point, among the states within 0.1 eV of the edge.", "A density-of-states mass is that of one band with both spins which would hold as many carriers.", "The moments are held in their order, which a real crystal may have lost at 300 K. Another order, even of nearly the same energy, can halve or double a heavy mass.", "Values are capped at 50 mₑ. A heavier mass is only rough, and the interpolation's noise can make it far too light.", "In reality an actinide's 5f bands are much changed by spin–orbit coupling and by correlation, which are left out, so the figures for any edge that is made of them are only a rough guide.", "Coordinates of k are in the reciprocal axes of the conventional cell.", "The remaining notes are on the crystal's structure and ground state.", "A partly filled 5f shell has several states in r²SCAN, and a calculation can end in one that is up to 0.1 eV per atom above the lowest, with another gap and another ranking of the magnetic orders.", "r²SCAN puts the filled 5f levels of plutonium too high and the empty ones too low, so the real gap may be much wider than r²SCAN's, as it was by 1.5 to 2 eV in our tests of three dioxides.", "r²SCAN can choose the wrong magnetic order, or give one to a crystal that really has none."], "caution": "Some of these results are doubtful; see the notes after them.", "structure": {"cell": {"a": 6.193, "b": 10.772, "c": 6.554, "beta": 108.91}, "sites": [["K", "2a", 0, 0, 0], ["K", "2d", 0, 0.5, 0.5], ["K", "4g", 0, 0.3449, 0], ["Pu", "4h", 0, 0.1672, 0.5], ["O", "4i", 0.1801, 0, 0.6927], ["O", "8j", 0.2399, 0.1937, 0.3058]], "relaxed_in": "r²SCAN", "starting_structure": "a calculated one from the Alexandria database"}, "values": {"electron_mass_mₑ": 13, "electron_masses_by_direction_mₑ": {"along a": 4.9, "along b": "over 50", "normal to the ab plane": "over 50"}, "electron_density_of_states_mass_mₑ": 10, "effective_density_of_conduction_states_at_300_K_per_cm3": 8.3e+20, "conduction_bottom_at": "Γ", "distance_to_the_next_conduction_band_of_its_spin_eV": 0.14, "distance_to_the_conduction_bottom_of_the_other_spin_eV": 1.16, "hole_mass_mₑ": 4.2, "hole_masses_by_direction_mₑ": {"along b": 1.6, "at 8° from a": 11, "at 8° from the normal to the ab plane": "over 50"}, "hole_density_of_states_mass_mₑ": 4.1, "effective_density_of_valence_states_at_300_K_per_cm3": 2.1e+20, "valence_top_at": "zone-boundary point k = (0, 1, 0)", "distance_to_the_next_valence_band_of_its_spin_eV": 0.15, "distance_to_the_valence_top_of_the_other_spin_eV": 2.06}, "ground_state": {"method": "r²SCAN", "program": "dft", "energy_above_hull_meV_per_atom": 0, "magnetic_order": "ferromagnetic", "kind_of_order_is_decided_in_this_method": false}, "notes_on_the_results": {"notes": ["Electrons, whose edge lies at Γ: 4.93 mₑ along a, 59 along b and 200 normal to the ab plane, with a harmonic mean of 13.3. Their density-of-states mass, that of one band with both spins which would hold as many carriers as all their valleys do, is 10.3 mₑ. At the edge's own wavevector, the next band of its spin lies 0.16 eV higher. Among the states within 0.1 eV of the edge, that vertical distance falls to about 0.14 eV. The other spin's edge lies about 1.16 eV higher.", "Holes, whose edge lies at the zone-boundary point k = (0, 1, 0): 1.64 mₑ along b, 11.1 at 8° from a and 59 at 8° from the normal to the ab plane, with a harmonic mean of 4.18. Their density-of-states mass, that of one band with both spins which would hold as many carriers as all their valleys do, is 4.10 mₑ. At the edge's own wavevector, the next band of its spin lies 0.25 eV lower. Among the states within 0.1 eV of the edge, that vertical distance falls to about 0.15 eV. The other spin's edge lies about 2.06 eV lower.", "The gap of these bands, 0.86 eV, is well under HSE06's, 2.73, so their edges may be other states than the real ones, or have other shapes.", "The remaining notes are on the crystal's structure and ground state.", "The ground state's moments on plutonium are the spins alone, without the orbital moments that spin–orbit coupling brings. The real moments on plutonium, and their order, may be quite different, or they may vanish.", "The magnetic order is undecided, since the lowest states are too close to rank with confidence."], "on_the_method": {"known_error": "We have no test on magnets or on bands as narrow as its electrons' and holes', whose masses depend strongly on the functional, and whose real carriers often hop as small polarons."}}, "run_times": {"this_property": ["r²SCAN single point with band energies, 5 runs (12 atoms, 192 k-points, spin-polarised): from 30 s (bands at 88 k-points) to 77 s (bands at 320 k-points) on 16 vCPUs, summing to 4.1 min.", "BoltzTraP2, band interpolation and Boltzmann transport (12 atoms, 8 bands, 528 irreducible k-points): 8 s on 4 vCPUs (Intel Xeon).", "Together these used 66 vCPU-minutes."]}}